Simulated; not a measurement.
{"formula": "Sc4Os7Ge6", "space_group": "Im-3m", "property": "orbital make-up of the electronic states", "method": {"name": "r²SCAN, with Löwdin's projections of the states", "program": "our DFT code", "known_error": "In our tests on 61 crystals, our DFT code and VASP agreed within 0.05 eV on a centre and 1 point on a share nine times in ten, but another choice of orbitals often changes a share by 10 to 60% of itself, and typically moves a centre by 0.1 eV, or by 0.3 for an early metal's d and 0.7 for a metal's p."}, "notes": ["Our DFT code projects the states on free atoms' orbitals, made orthogonal by Löwdin's method, and our own script averages over energy, so counts and shares are approximate.", "A shell's centre is the mean energy of the middle 80% of its filled states, over all its element's atoms, and its marks are the means around their 10% and 90% points. Its count includes its share of the bonds, so a formally empty shell has one too.", "Energies are from the Fermi level, and states are counted down to −12 eV, or −17 for Sc 3d, Ge 4s and Ge 4p. A shell may have gaps between its marks, so its centre is a mean and needn't be a level. Weight in a distant band can pull a mark far out, and the centre too.", "Densities of states are of both spins, and are converged to about 5%, except beside narrow peaks and in dips. Those at the Fermi level are averaged over about 0.1 eV, so beside a steep edge they take in its tail.", "The rest of the states lies in shells that aren't named, such as most elements' outer s, or in no orbital, as between the atoms. Most metals' empty p shells aren't projected on, so their neighbours' counts and shares take in part of that weight.", "The d shell of Sc is wide enough to take in part of the neighbours' states, so its weight in the filled states and at the Fermi level can be too high.", "These states are calculated without spin–orbit coupling, which would split Os 5d."], "caution": "The crystal's structure or ground state is in some doubt; see the notes after the results.", "structure": {"cell": {"a": 8.132}, "sites": [["Sc", "8c", 0.25, 0.25, 0.25], ["Os", "2a", 0, 0, 0], ["Os", "12d", 0.25, 0, 0.5], ["Ge", "12e", 0.3063, 0, 0]], "relaxed_in": "r²SCAN", "starting_structure": "a calculated one from the Materials Project"}, "values": {"filled_shells": {"Sc 3d": {"electrons_per_atom": 1.9, "centre_eV": -2.5, "lower_mark_eV": -6.5, "upper_mark_eV": -0.4}, "Os 5d": {"electrons_per_atom": 7.1, "centre_eV": -2.63, "lower_mark_eV": -5.3, "upper_mark_eV": -0.6}, "Ge 4s": {"electrons_per_atom": 1.4, "centre_eV": -9.28, "lower_mark_eV": -11.0, "upper_mark_eV": -4.0}, "Ge 4p": {"electrons_per_atom": 3.0, "centre_eV": -3.68, "lower_mark_eV": -6.5, "upper_mark_eV": -0.9}}, "states_at_the_fermi_level_per_eV_per_atom": 0.87, "mean_states_per_eV_per_atom_in_ranges_from_the_fermi_level": {"−1.5 to 0 eV": 0.72, "−0.3 to 0 eV": 0.83, "0 to 0.3 eV": 0.74, "0 to 1.5 eV": 0.4}, "shares_at_the_fermi_level_percent": {"Os 5d": 63, "Ge 4p": 16, "Sc 3d": 13, "Ge 4s": 1, "the rest": 7}, "states_at_the_fermi_level_per_eV_per_atom_of_its_element": {"Sc 3d": 0.48, "Os 5d": 1.32, "Ge 4s": 0.019, "Ge 4p": 0.39}}, "ground_state": {"method": "r²SCAN", "program": "our DFT code", "energy_above_hull_meV_per_atom": 29, "magnetic_order": "ferromagnetic", "kind_of_order_is_decided_in_this_method": false}, "notes_on_the_results": {"notes": ["Within 1.5 eV of the Fermi level the density of states, per eV and atom and averaged over about 0.1 eV, is highest (1.00) at −0.75 eV. Within 1.5 eV of the Fermi level it is lowest (0.062) at +0.45 eV.", "The remaining notes are on the crystal's structure and ground state.", "The magnetic order is undecided, since the lowest states are too close to rank with confidence. DFT often gives a metal weak moments that the real one lacks, so this one's may not be real.", "The moments vanish in a run with spin–orbit coupling, so the magnetic order that is given may exist only without it."]}, "run_times": {"this_property": ["Our DFT code, r²SCAN single point with density of states, 2 runs (17 atoms, 12×12×12 k-mesh for the density of states, spin-polarised): 31 s (6×6×6 k-mesh) and 78 s (10×10×10 k-mesh) on 16 vCPUs."]}}